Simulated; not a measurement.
{"material": "amorphous In₈₀Zn₁₁Al₉ oxide", "family": "amorphous oxide semiconductors", "design": {"base": "In", "second": "Al", "second_percent": 9, "third": "Zn", "third_percent": 11, "fourth": null, "fourth_percent": 0}, "nominal_atomic_percent": {"Al": 3.68, "In": 32.72, "O": 59.1, "Zn": 4.5}, "method": "One cell of this glass, which learned potentials quenched from the melt and DFT then relaxed. One cell's values scatter about the glass's. Springs kept the hot anions from pairing. So fast a quench leaves more disorder than a real glass has, and the composition may really crystallise or unmix. VASP then calculated the cells in r²SCAN+rVV10 at one k-point, without spin. A cell counts as relaxed if no force is over 0.15 eV/Å. A learned potential proposes how the ions follow a strain or a field, and directions in which it slides are pinned. That can leave one cell's modulus a fifth too high. The moduli are Voigt's averages, an upper bound. Neighbours are counted within 1.32 times the cation's usual distance to its three nearest anions, and their means are over the cations. The mean bond length averages each kind of bond's median. The formation energy is from the elements' crystals and molecules, whose runs had their own cutoff and k-meshes, with no correction. The electrons' responses are plain r²SCAN's. ε∞ is from our DFT code, by perturbation theory on a 3×3×3 mesh, with the cells as VASP had relaxed them. The ions' part of κ is VASP's, with Born charges from a finite field at one k-point. The spectrum is VASP's, of independent electrons on a 3×3×3 mesh, with the empty bands raised by HSE06's shift. Tauc's line is fitted where α is 30,000 to 200,000 per cm, and no gap is given where it ends well below the cells' lowest transitions. The index is at 633 nm, from our DFT code's ε∞, with that spectrum's dispersion.", "check_against_measurements": {"summary": "Against measurements on dense films and bulk glasses of oxides and oxynitrides, this method's mean error, and its root-mean-square error in a change, were: density 1% low and 5% (45 cases); Young's modulus 18% low and 21% (29 cases); index 1% high and 3% (34 cases); dielectric constant κ 3% low and 37% (76 cases); Tauc gap 13% low and 23% (31 cases, and 1 with no value). Over amorphous materials of all sorts, they were 1% high and 2% for 50 bond lengths, and 1% high and 13% for 53 coordination numbers. No formation energy or thermal conductivity was compared. Those cases had ε∞ from VASP's finite field at one k-point, so the index and κ with our DFT code's ε∞ haven't been compared with measurements.", "properties": {"density": {"bar": "met", "least_change_taken_as_resolved": "12%"}, "Young's modulus": {"bar": "missed, with an error in a change of 21% (23% among films), against a bar of 11% and 64% for predicting no change", "least_change_taken_as_resolved": "26%"}, "refractive index": {"bar": "missed, with an error in a change of 4.1% among films, against a bar of 3.5% and 19% for predicting no change", "least_change_taken_as_resolved": "7%"}, "dielectric constant κ": {"bar": "missed, with an error in a change of 37% (45% among films), against a bar of 15% and 90% for predicting no change", "least_change_taken_as_resolved": "57%"}, "mean bond length": {"bar": "missed, with an error in a change of 2.7% among films, against a bar of 2% and 22% for predicting no change", "least_change_taken_as_resolved": "4%"}, "mean coordination number": {"bar": "missed, with an error in a change of 13% (15% among films), against a bar of 10% and 69% for predicting no change", "least_change_taken_as_resolved": "17%"}}}, "atoms_in_the_cell": {"Al": 4, "In": 32, "O": 58, "Zn": 4}, "density_g_per_cm3": 6.487, "youngs_modulus_gpa": 115.461, "mean_coordination": 5.425, "mean_bond_length_angstrom": 2.11, "formation_energy_ev_per_atom": -1.909, "static_dielectric_constant": 18.351, "refractive_index": 2.147, "bulk_modulus_gpa": 116.528, "shear_modulus_gpa": 43.248, "electronic_dielectric_constant": 4.338, "hse06_gap_between_levels_at_gamma_ev": 2.336, "failures": [], "structure_from_the_learned_potential": {"cubic_cell_side_angstrom": 10.873, "positions_angstrom": {"Al": [[5.543, 0.04, 1.049], [1.934, 6.06, 7.077], [4.963, 2.276, 9.799], [4.411, 8.555, 6.575]], "In": [[8.5, 10.654, 10.308], [5.429, 8.015, 9.953], [2.541, 6.826, 4.133], [8.064, 8.61, 1.951], [0.257, 6.903, 1.501], [1.869, 0.85, 6.245], [5.878, 0.13, 7.531], [9.328, 0.205, 6.831], [4.75, 0.547, 4.34], [4.037, 5.583, 1.75], [2.122, 3.428, 8.561], [6.112, 3.164, 1.962], [0.518, 10.478, 0.832], [7.587, 5.786, 10.695], [10.449, 6.671, 5.496], [9.964, 3.232, 0.932], [5.647, 6.094, 4.573], [2.7, 3.666, 4.95], [8.397, 1.056, 3.237], [7.933, 2.842, 8.636], [6.747, 2.986, 5.277], [4.844, 4.865, 7.953], [10.473, 8.237, 9.239], [2.964, 10.529, 9.243], [10.036, 3.489, 6.146], [3.521, 8.851, 1.684], [8.426, 5.544, 3.141], [2.412, 2.687, 0.846], [10.281, 5.059, 9.179], [7.584, 6.311, 7.35], [7.2, 8.773, 5.158], [10.639, 9.46, 3.782]], "O": [[0.524, 6.566, 10.317], [9.785, 7.639, 2.934], [0.593, 7.306, 7.412], [8.66, 1.985, 5.24], [6.32, 1.661, 3.484], [4.971, 9.075, 8.203], [0.815, 3.012, 2.116], [5.443, 1.613, 6.093], [0.84, 2.577, 5.349], [4.619, 9.783, 0.003], [7.283, 10.515, 1.2], [8.712, 7.567, 6.124], [1.664, 1.336, 8.256], [7.542, 10.222, 6.585], [10.612, 0.408, 2.796], [1.947, 6.019, 2.246], [9.756, 9.12, 0.42], [6.735, 4.434, 3.717], [0.61, 3.428, 10.153], [6.077, 5.07, 1.088], [4.265, 7.419, 3.069], [5.973, 3.389, 8.918], [8.431, 9.881, 3.743], [1.421, 8.934, 1.983], [2.859, 1.483, 4.449], [5.546, 1.698, 0.478], [9.742, 2.023, 7.787], [3.368, 3.738, 6.914], [7.101, 7.78, 0.316], [8.725, 4.485, 7.494], [1.483, 5.493, 5.398], [6.223, 4.803, 6.329], [5.138, 9.671, 5.374], [3.842, 7.171, 0.26], [2.882, 10.0, 6.94], [0.949, 8.097, 4.739], [2.159, 0.694, 0.196], [3.909, 5.094, 4.138], [8.322, 2.755, 2.078], [10.005, 1.141, 0.046], [4.559, 10.527, 2.463], [3.921, 3.485, 2.031], [2.968, 5.822, 8.529], [7.3, 0.871, 9.012], [0.16, 10.469, 5.765], [5.877, 7.405, 6.214], [9.408, 5.467, 1.33], [7.153, 7.266, 3.519], [9.808, 10.113, 8.675], [1.656, 8.991, 9.717], [4.444, 0.971, 8.782], [6.158, 6.243, 8.971], [9.611, 4.973, 4.71], [3.134, 7.339, 6.267], [8.694, 3.978, 10.201], [8.926, 6.715, 9.106], [0.676, 4.632, 7.59], [3.541, 3.308, 10.055]], "Zn": [[1.426, 8.84, 6.54], [0.051, 1.541, 9.289], [2.366, 7.115, 9.869], [0.869, 1.786, 3.553]]}}, "structure_relaxed_by_dft": {"cubic_cell_side_angstrom": 10.837, "positions_angstrom": {"Al": [[5.552, 0.039, 1.065], [1.865, 6.057, 7.024], [4.947, 2.284, 9.776], [4.381, 8.522, 6.554]], "In": [[8.463, 10.567, 10.302], [5.431, 8.0, 9.915], [2.555, 6.843, 4.112], [8.066, 8.527, 2.007], [0.244, 6.923, 1.49], [1.894, 0.865, 6.22], [5.859, 0.114, 7.538], [9.286, 0.216, 6.804], [4.725, 0.511, 4.322], [4.041, 5.589, 1.736], [2.121, 3.408, 8.508], [6.03, 3.142, 1.979], [0.52, 10.453, 0.822], [7.573, 5.794, 10.645], [10.365, 6.68, 5.236], [9.938, 3.222, 0.909], [5.624, 6.075, 4.584], [2.657, 3.677, 4.903], [8.364, 1.059, 3.207], [7.913, 2.817, 8.621], [6.705, 2.946, 5.304], [4.811, 4.853, 7.919], [10.457, 8.202, 9.183], [2.961, 10.494, 9.218], [10.002, 3.497, 6.121], [3.501, 8.827, 1.652], [8.294, 5.278, 3.03], [2.371, 2.722, 0.815], [10.252, 5.047, 9.136], [7.576, 6.295, 7.324], [7.192, 8.728, 5.146], [10.649, 9.484, 3.784]], "O": [[0.524, 6.537, 10.278], [9.837, 7.616, 3.041], [0.56, 7.296, 7.381], [8.617, 1.952, 5.244], [6.302, 1.612, 3.453], [4.938, 9.048, 8.181], [0.805, 3.051, 2.121], [5.416, 1.554, 6.075], [0.834, 2.572, 5.335], [4.635, 9.766, 10.83], [7.295, 10.498, 1.259], [8.712, 7.538, 6.09], [1.668, 1.317, 8.233], [7.52, 10.136, 6.624], [10.545, 0.444, 2.768], [1.949, 6.044, 2.218], [9.743, 9.042, 0.466], [6.585, 4.351, 3.741], [0.632, 3.41, 10.127], [6.119, 5.075, 1.144], [4.29, 7.416, 3.034], [5.963, 3.38, 8.887], [8.419, 9.846, 3.759], [1.421, 8.949, 2.001], [2.839, 1.469, 4.389], [5.539, 1.697, 0.483], [9.716, 2.025, 7.77], [3.372, 3.666, 6.854], [7.109, 7.804, 0.309], [8.687, 4.467, 7.471], [1.419, 5.496, 5.333], [6.202, 4.775, 6.325], [5.127, 9.593, 5.323], [3.843, 7.141, 0.236], [2.894, 9.96, 6.904], [1.015, 8.136, 4.738], [2.154, 0.713, 0.199], [3.875, 5.102, 4.123], [8.324, 2.885, 2.164], [9.942, 1.135, 0.065], [4.537, 10.479, 2.449], [3.882, 3.498, 2.013], [2.926, 5.771, 8.464], [7.277, 0.846, 9.015], [0.17, 10.466, 5.758], [5.874, 7.374, 6.232], [9.358, 5.526, 1.287], [7.18, 7.165, 3.514], [9.805, 10.102, 8.673], [1.661, 8.964, 9.715], [4.424, 0.986, 8.759], [6.134, 6.219, 8.955], [9.51, 4.906, 4.641], [3.138, 7.277, 6.249], [8.67, 3.964, 10.172], [8.892, 6.711, 9.072], [0.665, 4.604, 7.54], [3.544, 3.338, 10.015]], "Zn": [[1.392, 8.833, 6.553], [0.044, 1.481, 9.255], [2.364, 7.06, 9.822], [0.869, 1.791, 3.533]]}}, "run_times": ["melt and quench on the learned potential PET-MAD-S 1.6, 3 runs (98 to 100 atoms): 2,531 to 3,169 s each on 16 vCPUs (AMD EPYC).", "r²SCAN response to a field in our DFT code, 4 runs (98 to 100 atoms): 26 to 34 s each on one H100."]}